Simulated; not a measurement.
{"formula": "MnGa6", "space_group": "P2_1/m", "property": "electric field gradients and quadrupole couplings", "method": {"name": "r²SCAN", "program": "dft", "known_error": "In our tests on 74 crystals, none a known magnet or with a U, 83 quadrupole couplings lay typically 10% from the measured ones, but small ones can be far off, and in four salts with nearly degenerate d orbitals Fe's Mössbauer splittings were mostly 1.6 to 3 times too large."}, "notes": ["The gradients are for atoms at rest. Vzz is the tensor's principal value of largest size. A coupling is the size of eQVzz/h, for the isotope's tabulated quadrupole moment Q (Stone, IAEA, INDC(NDS)-0833, 2021). A site's number counts its element's sites in the structure's order.", "The gradients are those of the magnetic state, whose order, uneven filling of the orbitals or slight distortion can give a site a gradient or an asymmetry that the structure's symmetry forbids. Where it makes a site's atoms differ, the largest is given. An NQR line leaves out the hyperfine field of that order, which would split it.", "The remaining notes are on the crystal's structure and ground state.", "r²SCAN can give a metal moments that are too large, or that the real one lacks, and can choose the wrong order."], "caution": "Some of these results are doubtful; see the notes after them.", "values": {"sites": {"Mn": {"Vzz_1e21_V_per_m2": 2.35, "asymmetry": 0.62, "isotope": "55Mn", "quadrupole_coupling_size_MHz": 18.7, "highest_NQR_line_MHz": 5.27}, "Ga1": {"Vzz_1e21_V_per_m2": -13.9, "asymmetry": 0.63, "Vzz_axis": "along a (towards a neighbouring Mn)", "isotope": "69Ga", "quadrupole_coupling_size_MHz": 57.4, "highest_NQR_line_MHz": 30.5}, "Ga2": {"Vzz_1e21_V_per_m2": -9.56, "asymmetry": 0.59, "Vzz_axis": "at 15° to its shortest bond (to Mn)", "isotope": "69Ga", "quadrupole_coupling_size_MHz": 39.5, "highest_NQR_line_MHz": 20.9}, "Ga3": {"Vzz_1e21_V_per_m2": 7.77, "asymmetry": 0.69, "Vzz_axis": "at 86° to its shortest bond (to Mn)", "isotope": "69Ga", "quadrupole_coupling_size_MHz": 32.1, "highest_NQR_line_MHz": 17.3}, "Ga4": {"Vzz_1e21_V_per_m2": -7.02, "asymmetry": 0.36, "Vzz_axis": "towards a neighbouring Mn", "isotope": "69Ga", "quadrupole_coupling_size_MHz": 29.0, "highest_NQR_line_MHz": 14.8}}}, "structure": {"cell": {"a": 4.942, "b": 8.391, "c": 6.123, "beta": 105.05}, "sites": [["Mn", "2e", 0.0374, 0.25, 0.1061], ["Ga", "2e", 0.5295, 0.25, 0.0957], ["Ga", "2e", 0.7409, 0.25, 0.6976], ["Ga", "4f", 0.1592, 0.0267, 0.8482], ["Ga", "4f", 0.2823, 0.0911, 0.4661]], "relaxed_in": "r²SCAN", "starting_structure": "a calculated one from the Alexandria database"}, "ground_state": {"method": "r²SCAN", "program": "dft", "energy_above_hull_meV_per_atom": 104, "magnetic_order": "antiferromagnetic"}, "notes_on_the_results": {"notes": ["By Löwdin's projections, Ga1's p orbital along the axis of Vzz holds 0.85 electrons, and the two across it 0.59 each on average; Ga2's p orbital along the axis of Vzz holds 0.71 electrons, and the two across it 0.52 each on average; Ga3's p orbital along the axis of Vzz holds 0.59 electrons, and the two across it 0.74 each on average. These counts move charge from anions to cations, so they compare only between sites with like neighbours, and to about 0.03 electron. In our tests such counts followed large changes of a gradient, but not always those of about 10%.", "At Mn, a coarser mesh of k-points may change the gradient by up to a quarter, or by 0.04 × 10²¹ V/m² where it is small.", "The remaining notes are on the crystal's structure and ground state.", "The crystal's relaxation began in space group Cmcm with 14 atoms in the primitive cell, and didn't keep that symmetry.", "Against the structure on which the magnetic orders were first compared, the lowest one's relaxation strains the crystal by up to 11.8% and shifts atoms by up to 1.19 Å."]}, "run_times": {"this_property": ["r²SCAN single point with electric field gradients, 2 runs (28 atoms, spin-polarised): 88 s (120 k-points) and 3.0 min (216 k-points) on 16 vCPUs (AMD EPYC).", "r²SCAN single point (28 atoms, 200 k-points, spin-polarised): 3.9 min on 16 vCPUs (AMD EPYC).", "Together these used 2.2 vCPU-hours."]}}